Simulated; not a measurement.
{"subject": "Segregation of Cl in place of Ru to the coincidence interface of RuAl(110) with N-terminated TiN(111)", "series": ["Guests in place of Ru at the coincidence interface of RuAl(110) with N-terminated TiN(111), in which the guest changes", "Cl in place of Ru at the interfaces of RuAl (CsCl type), in which the other material or the faces that meet changes"], "method": "Plane-wave PAW r²SCAN, at a cutoff of 510 eV, with no spin–orbit coupling, zero-point energy or entropy. The periodic cell has 303 sites and one guest for every 1.64 nm² of the interface, 8.9 Å from its images. Its size is fixed, and its second interface, whose atoms are held, is 12.1 Å away across the RuAl. The learned potential PET-MAD proposed forms at the interface from 104 starts. r²SCAN relaxed 8 of those forms, mostly the likeliest to be lowest. The perfect crystal, in a cell of 128 sites, was searched likewise. Throughout, the perfect crystal included, the guest replaces one Ru atom. It may prefer another sort of site, which isn't compared here. A guest beside a vacancy wasn't tried, and a large one may lie lower there. Nor was it tried on the sites of the TiN or inside that, where it may lie lower. Relaxations ran to 0.015 eV/Å, looser than the program's default, on 3 k-points with a Gaussian smearing of 0.25 eV. Each energy is a single point on 18 k-points, at a smearing of 0.15 eV, with a search for lower electronic states, extrapolated to no smearing. In those the program solves a few k-points and interpolates to the rest, which isn't its default, and the search's trials take a coarser mesh. The other cells' meshes are about as dense. The other methods are such single points on r²SCAN's lowest structures, scaled to their own volume of RuAl: PBEsol (480 eV, lengths × 0.9975) and RPBE (480 eV, lengths × 1.0131). Neighbours are an element's atoms up to 1.25 times as far as its nearest. A segregation energy is a form's energy less that of the guest's lowest form in the perfect crystal, so a negative one means that the interface binds it. Whether the guest would dissolve or precipitate isn't tested.", "known_errors": "In our tests on 6 cases at interfaces, twice the area moved the lowest segregation energy by 0.04 eV on average (8% of the mean size, and at most 0.11 eV), and the change in the work of separation by 0.07 eV on average (8% of the mean size, and at most 0.18 eV). Harder searches on other potentials found a form over 0.05 eV lower, in the bulk or at the interface, in none of 20 random cases, and on the faces in 4 of 20. None of those tests had a compound wire or SiO2. ", "lab_check": "Too few measurements could be compared to pass or fail our segregation energies at interfaces. Against the only one, a loosely measured enthalpy at Al's interface with Al₂O₃, r²SCAN bound the guest too weakly, by 57% of the measured size.", "clean_interface": {"method": "r²SCAN", "surface_cells_of_wire_and_partner": [13, 21], "angle_between_their_shortest_lattice_vectors_deg": 11.3, "wire_strain_percent": 0, "partner_principal_strains_percent": [1.7, -1.2], "wire_thickness_A": 12.1, "partner_thickness_A": 8.9, "wire_atoms_in_a_full_layer": 26, "wire_atoms_added_at_the_interface": 0, "wires_outer_layers": [{"atoms": 26, "spacing_from_the_partners_first_layer_A": 1.68}], "pairs_across_the_interface": {"Al-N": {"shortest_A": 1.88, "within_2.3_A": {"pairs_per_nm2": 9.2, "mean_A": 2.01}}, "Al-Ti": {"shortest_A": 2.77, "within_3.37_A": {"pairs_per_nm2": 12.8, "mean_A": 3.13}}, "Ru-N": {"shortest_A": 1.94, "within_2.6_A": {"pairs_per_nm2": 14.1, "mean_A": 2.15}}, "Ru-Ti": {"shortest_A": 2.65, "within_3.67_A": {"pairs_per_nm2": 20.2, "mean_A": 3.22}}}, "work_of_separation_J_m2": 2.64, "work_of_parting_one_layer_within_the_wire_J_m2": 4.56, "found_by": "learned potentials' searches over translations and the number of the wire's formula units, with the lowest forms relaxed in r²SCAN. The orientation and termination were chosen, and the interface was kept sharp."}, "in_the_perfect_crystal": [{"form": "in place of Ru", "r²SCAN": {"site_without_the_guest": {"neighbours": "8 Al at a mean 2.58 Å and 6 Ru at a mean 2.98 Å", "Voronoi_volume_A3": 13.3}, "guest_off_that_site_A": 0.55, "guest_to_neighbours_A": {"Al": [2.36, 2.66, 2.66, 2.68, 2.94], "Ru": [2.63, 2.65, 2.65]}, "guest_Voronoi_volume_A3": 14.9, "largest_move_of_the_host_A": 0.32, "guest_Bader_charge_e": -0.89}}], "at_the_interface": [{"form": "in place of Ru, 1.4 Å from the plane", "such_places_per_nm2": 0.61, "r²SCAN": {"site_without_the_guest": {"neighbours": "2 N at a mean 2.10 Å, 6 Al at a mean 2.64 Å and 1 Ti at a mean 2.74 Å", "Voronoi_volume_A3": 12.1}, "guest_off_that_site_A": 0.73, "guest_to_neighbours_A": {"Al": [2.34, 2.35, 2.7, 2.74, 2.75, 2.75], "Ru": [2.47, 2.49], "N": [2.71, 2.73, 3.34, 3.35]}, "guest_Voronoi_volume_A3": 13.3, "largest_move_of_the_host_A": 0.32, "guest_Bader_charge_e": -0.97, "segregation_energy_eV": -2.05}}, {"form": "in place of Ru, 1.4 Å from the plane", "such_places_per_nm2": 0.61, "r²SCAN": {"site_without_the_guest": {"neighbours": "3 N at a mean 2.25 Å and 6 Al at a mean 2.67 Å", "Voronoi_volume_A3": 12.2}, "guest_off_that_site_A": 0.82, "guest_to_neighbours_A": {"Al": [2.33, 2.39, 2.62, 2.7, 2.81, 2.86], "Ru": [2.48, 2.49], "N": [2.74, 2.76, 3.04]}, "guest_Voronoi_volume_A3": 13.4, "largest_move_of_the_host_A": 0.37, "guest_Bader_charge_e": -0.95, "segregation_energy_eV": -1.95}}, {"form": "in place of Ru, 1.4 Å from the plane", "such_places_per_nm2": 0.61, "r²SCAN": {"site_without_the_guest": {"neighbours": "2 N at a mean 2.16 Å, 6 Al at a mean 2.64 Å and 3 Ti at a mean 3.11 Å", "Voronoi_volume_A3": 12.4}, "guest_off_that_site_A": 0.74, "guest_to_neighbours_A": {"Al": [2.36, 2.44, 2.66, 2.73, 2.74, 2.91], "Ru": [2.5, 2.53], "N": [2.73, 2.82, 3.03]}, "guest_Voronoi_volume_A3": 13.8, "largest_move_of_the_host_A": 0.3, "guest_Bader_charge_e": -0.91, "segregation_energy_eV": -1.71}}, {"form": "in place of Ru, 1.3 Å from the plane", "such_places_per_nm2": 0.61, "r²SCAN": {"site_without_the_guest": {"neighbours": "2 N at a mean 2.25 Å and 6 Al at a mean 2.61 Å", "Voronoi_volume_A3": 12.8}, "guest_off_that_site_A": 0.64, "guest_to_neighbours_A": {"Al": [2.4, 2.48, 2.57, 2.57, 2.82], "Ru": [2.43, 2.91], "N": [2.59, 2.88, 3.08]}, "guest_Voronoi_volume_A3": 14.2, "largest_move_of_the_host_A": 0.26, "guest_Bader_charge_e": -0.93, "segregation_energy_eV": -1.69}}, {"form": "in place of Ru, 1.4 Å from the plane", "such_places_per_nm2": 0.61, "r²SCAN": {"site_without_the_guest": {"neighbours": "2 N at a mean 2.21 Å, 6 Al at a mean 2.60 Å and 1 Ti at a mean 2.78 Å", "Voronoi_volume_A3": 12.4}, "guest_off_that_site_A": 0.61, "guest_to_neighbours_A": {"Al": [2.35, 2.48, 2.63, 2.72, 2.74, 2.93], "Ru": [2.51, 2.59, 3.07], "N": [2.67, 2.91, 3.05], "Ti": [3.24]}, "guest_Voronoi_volume_A3": 13.9, "largest_move_of_the_host_A": 0.3, "guest_Bader_charge_e": -0.91, "segregation_energy_eV": -1.49}}, {"form": "in place of Ru, 0.9 Å from the plane", "such_places_per_nm2": 0.61, "r²SCAN": {"site_without_the_guest": {"neighbours": "1 N at a mean 1.98 Å and 6 Al at a mean 2.59 Å", "Voronoi_volume_A3": 12.8}, "guest_off_that_site_A": 0.5, "guest_to_neighbours_A": {"Al": [2.43, 2.47, 2.6, 2.74, 2.77, 2.97], "Ru": [2.48, 2.6], "N": [2.56, 3.02]}, "guest_Voronoi_volume_A3": 14.1, "largest_move_of_the_host_A": 0.22, "guest_Bader_charge_e": -0.89, "segregation_energy_eV": -1.44}}, {"form": "in place of Ru, 1.4 Å from the plane (the tightest site)", "such_places_per_nm2": 0.61, "r²SCAN": {"site_without_the_guest": {"neighbours": "3 N at a mean 2.24 Å, 6 Al at a mean 2.63 Å, 1 Ti at a mean 2.65 Å and 4 Ru at a mean 3.00 Å", "Voronoi_volume_A3": 11.9}, "guest_off_that_site_A": 0.76, "guest_to_neighbours_A": {"Al": [2.34, 2.39, 2.6, 2.74, 2.81, 2.83], "Ru": [2.46, 2.47], "N": [2.74, 2.86, 2.96], "Ti": [3.19]}, "guest_Voronoi_volume_A3": 13.3, "largest_move_of_the_host_A": 0.36, "guest_Bader_charge_e": -0.96, "segregation_energy_eV": -1.39}}, {"form": "in place of Ru, 3.4 Å from the plane (the roomiest site)", "such_places_per_nm2": 0.61, "r²SCAN": {"site_without_the_guest": {"neighbours": "8 Al at a mean 2.59 Å and 6 Ru at a mean 2.97 Å", "Voronoi_volume_A3": 13.3}, "guest_off_that_site_A": 0.61, "guest_to_neighbours_A": {"Al": [2.34, 2.56, 2.67, 2.7, 2.88], "Ru": [2.58, 2.61, 2.73]}, "guest_Voronoi_volume_A3": 14.7, "largest_move_of_the_host_A": 0.33, "guest_Bader_charge_e": -0.91, "segregation_energy_eV": -0.18}}], "lowest_form": {"segregation_energy_eV": {"r²SCAN": -2.05, "PBEsol": -1.95, "RPBE": -1.79}, "agreement": "The methods agree on the sign. In r²SCAN, PBEsol and RPBE the interface binds the guest. They span 0.26 eV, or 13% of the largest."}, "cohesion": {"method": "The cell is parted between its two materials by 13 Å of vacuum, with a dipole correction, and relaxed. The change in the work of separation is the guest's energy on the faces less that in its lowest form at the interface (Rice and Wang's measure), so a positive one strengthens it and a negative one embrittles it. This is ideal brittle parting, with no plasticity, and it matters only as far as the guest gathers there. r²SCAN relaxed 3 forms on the faces, all but one from the potential. The two materials stay joined at the cell's second interface.", "lab_check": "This sort missed its lab check, of the sign of a guest's effect on adhesion. With the guest in the lowest form that counted on either face, r²SCAN (in some cases r²SCAN+rVV10) had the right sign in 12 of 13 cases where it lowers a measured adhesion, and in 6 of 11 where it raises one (3 of 11 before we found values on oxides' faces unsound, and stopped counting them). With the guest kept on the wire's face those were 9 of 13 and 9 of 11. Most of the measurements are loose, and a bare face can be far more reactive than a real one.", "doubts": ["Some of these results are doubtful; see the notes after them."], "with_the_guest_on_the_face_of_the_wire": {"form": "1.8 Å beyond the outermost plane of the face of RuAl, with one Ru site left empty 2.6 Å away", "r²SCAN": {"site_without_the_guest": {"neighbours": "6 Al at a mean 2.58 Å and 4 Ru at a mean 2.98 Å"}, "guest_off_that_site_A": 2.56, "guest_to_neighbours_A": {"Al": [2.28], "Ru": [2.45]}, "largest_move_of_the_host_A": 0.15, "guest_Bader_charge_e": -0.75, "change_in_work_function_eV": 0.05, "segregation_energy_eV": -4.68}, "change_in_work_of_separation_eV_per_guest": {"r²SCAN": -2.63, "PBEsol": -2.47, "RPBE": -2.72}, "at_this_coverage": {"r²SCAN": {"J_m2": -0.26, "percent_of_the_clean_work": -9.8}}, "agreement": "The methods agree on the sign. In r²SCAN, PBEsol and RPBE it lowers the work of separation of the interface. They span 0.25 eV, or 9% of the largest."}, "with_the_guest_on_the_face_of_the_other_material": {"form": "on an atom of Ti that has come out through the N layer of the face of TiN, with one Ru site left empty on the other face", "r²SCAN": {"site_without_the_guest": {"neighbours": "6 Al at a mean 2.58 Å and 4 Ru at a mean 2.98 Å"}, "guest_to_neighbours_A": {"Ti": [2.2]}, "largest_move_of_the_host_A": 1.59, "guest_Bader_charge_e": -0.56, "change_in_work_function_eV": 0.07, "segregation_energy_eV": -4.02}, "change_in_work_of_separation_eV_per_guest": {"r²SCAN": -1.97, "PBEsol": -1.3, "RPBE": -2.24}, "at_this_coverage": {"r²SCAN": {"J_m2": -0.19, "percent_of_the_clean_work": -7.3}}, "agreement": "The methods agree on the sign. In r²SCAN, PBEsol and RPBE it lowers the work of this parting, which isn't the easiest. They span 0.94 eV, or 42% of the largest."}, "notes_on_the_results": {"doubts": ["In r²SCAN, on the faces, the cell without the guest is magnetic, which may be an artefact."]}}, "structure": {"about": "The lowest form at the interface, relaxed in r²SCAN, in Å, from the guest outwards. The interface is normal to z.", "cell": [[-2.983, 8.436, 0.0], [-17.896, -4.218, 0.0], [0.043, -0.632, 20.997]], "atoms": "Cl 0.00 0.00 0.00; Al 1.68 -0.03 -1.63; Al -1.71 -0.04 -1.61; Ru -0.03 2.02 -1.42; Ru 0.01 -2.06 -1.40; Al 1.56 2.14 0.53; N 1.52 -0.42 2.20; N -1.57 0.42 2.20; Al 1.60 -2.08 0.81; Al -1.61 -2.16 0.58; Al -1.67 2.05 0.76; Ru -3.18 -0.12 0.80; Ru 3.19 0.11 0.93; Ti -0.16 -0.76 3.24; N -0.52 -2.49 2.16; N 0.52 2.50 2.17; Ru -0.02 -0.04 -3.57; Ru 2.97 -2.12 -1.31; Ru -2.98 2.08 -1.36; Ru 3.00 2.06 -1.47; Ru -3.01 -2.15 -1.46; Ti 1.84 1.37 3.26; Ti -1.14 1.99 3.40; Ru 0.03 4.10 0.69; Ru 0.00 -4.14 0.71; Al 1.48 2.06 -3.58; Al -1.53 2.07 -3.56; Al 1.52 -2.15 -3.54; Al -1.51 -2.14 -3.57; N -3.53 -1.82 2.22; N -2.46 3.05 2.31; N 2.50 -3.05 2.28; N 3.50 1.95 2.19; Ti -3.13 -0.17 3.41; N 0.18 0.85 4.56; Al 1.45 4.17 -1.47; Ti 2.82 -1.43 3.41; Al -1.51 4.20 -1.41; Al -1.48 -4.22 -1.49; Ru 3.04 -0.05 -3.63; Al 4.51 -0.05 -1.45; Ru -3.04 -0.04 -3.64; Al -4.52 -0.04 -1.51; Ti 0.80 -3.64 3.30; Ti -2.20 -3.01 3.35; Al -4.52 2.09 0.55; Al 4.53 2.15 0.48; Al -4.50 -2.21 0.55; Al 4.51 -2.22 0.64; N -4.50 0.98 2.17; N -1.80 -1.32 4.59; N 1.18 -1.94 4.58; N 4.58 -0.96 2.18; Ru 3.01 4.17 0.57; Ru -2.97 -4.30 0.61; Ti 0.86 4.23 3.30; Ru -0.02 4.16 -3.52; Ru 0.01 -4.23 -3.53; N 3.18 0.28 4.55; N -2.82 1.48 4.65; Ti 4.85 0.80 3.22; N -2.48 -4.74 2.43; Al 1.48 -0.06 -5.70; Al -1.52 -0.05 -5.71; N 2.16 3.07 4.58; N 2.53 4.83 2.37; N -0.82 3.70 4.60; Ti -4.15 2.63 3.43; Ti 1.47 -0.24 5.80; Ru -5.98 -0.06 0.69; Ti -1.49 0.36 5.83; Ru -0.01 2.06 -5.68; Ru -0.02 -2.17 -5.65; Ru 6.01 -0.04 0.82; Al -4.46 2.09 -3.57; Al 4.46 -2.18 -3.54; Al 4.48 2.07 -3.59; Al -4.50 -2.17 -3.60; N -0.81 -4.12 4.62; Ru 2.97 4.16 -3.59; Ti 3.84 3.67 3.35; Ti -0.47 -2.44 5.80; Ru -2.97 -4.25 -3.61; Al 4.49 4.17 -1.57; Ti 0.50 2.53 5.78; Al -4.47 -4.27 -1.59; Ru -5.95 2.07 -1.49; Ru 5.95 -2.14 -1.43; Ru 6.01 2.05 -1.47; Ru -6.00 -2.17 -1.45; Ti -5.14 -2.38 3.47; N -4.79 -0.70 4.66; N 4.17 -2.55 4.62; Ru 2.96 2.05 -5.69; Ru -2.98 2.07 -5.68; Ru 2.99 -2.17 -5.66; Ru -3.00 -2.17 -5.71; Ru 5.97 -0.06 -3.58; N -3.79 -3.53 4.66; Ru -5.97 -0.05 -3.61; N -6.46 -1.29 2.33; Ti -6.11 0.42 3.40; Ti 3.50 1.93 5.77; N 6.51 1.42 2.28; Ti -3.46 -1.83 5.86; Ti 2.53 -3.07 5.82; Ti 5.80 -2.01 3.46; N -0.14 -0.76 7.03; Ti -2.48 3.16 5.85; Al -1.48 4.17 -5.68; N -5.48 -4.01 2.43; Al 1.47 4.16 -5.70; Al -1.48 -4.27 -5.69; Al 4.49 -0.06 -5.73; Ru 5.94 4.19 0.55; Al -4.48 -0.06 -5.75; Ru -5.89 -4.28 0.52; N 5.49 4.17 2.44; N 5.15 2.47 4.63; N 1.82 1.42 6.99; Ti 4.50 -0.85 5.83; N -1.15 2.02 7.05; Ti -4.44 0.95 5.87; Ti -4.18 -5.20 3.29; Al -7.42 -0.04 -1.51; Al 7.46 -0.06 -1.50; N 2.83 -1.39 7.01; N 6.16 -0.29 4.60; N -3.11 -0.16 7.06; N -5.79 2.09 4.68; Al -7.44 2.04 0.49; Al 7.45 2.09 0.61; Al -7.42 -2.19 0.73; Ru -0.03 -0.06 -7.80; Al 7.47 -2.20 0.49; Ti -2.46 -4.66 5.88; N 0.85 -3.58 7.03; Ti 2.49 4.78 5.83; N -7.46 1.48 2.32; N -2.13 -2.97 7.06; N 7.55 -1.40 2.21; Al 1.46 -2.16 -7.69; Ru 5.98 4.15 -3.62; Al -1.50 2.06 -7.77; Al 1.44 2.05 -7.78; Ru -5.98 -4.27 -3.63; N 4.18 5.30 4.65; Al -1.52 -2.18 -7.77; Ti 6.84 3.08 3.37; N 0.84 4.24 7.01; Al 4.45 4.15 -5.72; Ru 2.97 -0.07 -7.84; Ti 0.18 0.90 8.34; Al -4.48 -4.28 -5.72; Ru -3.01 -0.05 -7.90; Ru -5.96 2.05 -5.69; Ru 5.97 2.05 -5.69; Ti 7.83 0.23 3.30; Ru 5.97 -2.18 -5.69; Al -7.46 2.07 -3.60; N 4.82 0.85 7.01; Al -7.45 -2.16 -3.59; Al 7.45 -2.17 -3.58; Ru -5.96 -2.17 -5.74; Al 7.49 2.05 -3.59; Ti -1.78 -1.30 8.30; N -4.12 2.65 7.10; Ti 1.23 -1.92 8.40; Al 7.49 4.17 -1.56; N -6.77 -2.93 4.70; Al -7.49 -4.27 -1.53; N 3.83 3.63 7.01; Ti -6.43 -1.22 5.91; Ti 6.49 1.35 5.82; Ti 3.15 0.30 8.28; Ti -2.81 1.51 8.29; Ru 0.01 4.18 -7.86; Ru -0.01 -4.28 -7.82; Ru 8.94 -0.03 0.64; Ti -8.07 -1.76 3.49; Ti -5.44 -4.06 5.88; Ru -8.99 -0.07 0.57; Ti 2.15 3.08 8.22; Ti -0.79 3.70 8.23; N -5.11 -2.40 7.09; N -7.76 -0.10 4.71; Ti 5.48 4.19 5.89; Ti -7.13 -4.58 3.26; Al 4.44 2.04 -7.74; Al -4.44 2.05 -7.77; Al 4.51 -2.17 -7.78; Al -4.47 -2.18 -7.84; Ru -8.92 -2.15 -1.43; Ru -8.95 2.06 -1.49; Ru 8.96 -2.16 -1.48; Ti -0.76 -4.10 8.36; N -8.42 -3.32 2.36; N 5.81 -2.01 7.06; Al -7.43 -0.06 -5.72; Ru 2.95 4.15 -7.88; N -6.10 0.45 7.11; N -5.77 -5.74 4.69; Al 7.46 -0.06 -5.72; Ru -2.99 -4.31 -7.84; N 1.53 -0.19 9.33; Ti -7.40 1.56 5.88; Ti -4.77 -0.71 8.28; N -0.46 -2.38 9.27; N 8.14 1.90 4.70; Ti 7.50 -1.46 5.86; Ru -8.93 -0.06 -3.62; Ru 8.95 -0.06 -3.62; N -1.45 0.39 9.57; N -4.11 -5.18 7.11; N -9.41 -0.70 2.42; Ti 4.18 -2.53 8.44; Ti -9.08 1.02 3.41; N 0.53 2.62 9.38; N 7.15 4.70 4.69; Ti 8.82 -2.59 3.38; Ti -3.73 -3.50 8.40; Ru -5.94 -0.04 -7.87; Ru 5.98 -0.07 -7.85; Al 1.44 -0.02 -9.81; Al -1.49 -0.06 -9.81; N -7.40 -6.34 2.43; Ti 5.14 2.46 8.34; Ru -0.05 -2.14 -9.87; N 2.53 -3.11 9.28; N 3.48 2.01 9.28; N -3.48 -1.73 9.38; Ru -0.06 2.08 -9.95; N -2.43 3.15 9.46; Al 7.47 4.15 -5.72; N 9.14 -0.90 4.64; N 6.83 3.06 7.08; N 4.45 -0.77 9.27; Ti 6.13 -0.30 8.29; Al -7.45 -4.29 -5.74; Ti -5.77 2.11 8.32; Al 7.46 6.27 -3.61; Ru 2.88 -2.18 -9.82; Ru 3.02 2.07 -9.86; N 7.81 0.22 7.06; N -4.47 0.87 9.57; Al -10.42 2.07 0.54; Ru -2.99 -2.22 -9.98; Ru 5.95 4.14 -7.83; Ru -2.99 2.11 -10.06; N 2.49 4.64 9.35; Ru -5.96 -4.32 -7.89; N -2.41 -4.56 9.48; Ru -8.94 2.05 -5.71; Al -1.52 -4.26 -9.82; Al 4.47 -0.09 -9.85; Al -1.55 4.19 -9.86; Ru 8.97 2.04 -5.71; Ti -8.41 -3.46 5.88; Ru 8.94 -2.18 -5.72; Al -4.43 -0.07 -9.98; N -8.08 -1.80 7.11; Al 7.48 2.04 -7.74; Al 1.45 4.19 -10.04; Al -7.46 2.04 -7.79; Al -7.41 -2.18 -7.81; Al 7.47 -2.19 -7.80; N -7.10 -4.61 7.10; Ti -9.42 -0.63 5.93; Ti -6.76 -2.95 8.41; Ti -7.42 -6.29 5.88; N 6.48 1.36 9.27; Ti -7.77 -0.14 8.35; Ti 7.11 -3.13 8.40; N -6.44 -1.25 9.47; N -9.09 1.03 7.14; Al 4.51 4.12 -9.88; N 8.81 -2.62 7.12; N -5.39 -4.10 9.46; Ti -5.74 -5.73 8.35; N 5.47 4.13 9.44; Al -4.53 -4.25 -9.89; Ru 6.03 2.02 -9.83; Ti 8.15 1.85 8.37; Ru -5.99 -2.16 -9.97; Ru 6.03 -2.19 -9.96; Ru -5.98 2.11 -10.02; Ru -8.91 -0.05 -7.82; Ru 8.98 -0.10 -7.87; Ti 7.12 4.70 8.46; N 7.36 -1.45 9.44; N -7.36 1.58 9.48; Al -7.39 -0.11 -9.83; Al 7.49 -0.06 -9.82; Ti 9.14 -0.92 8.29; Al 7.46 6.24 -7.81; Al 7.50 4.09 -9.78; N -8.44 -3.54 9.36; Al -7.45 -4.26 -9.92; Ru 6.05 6.16 -10.06; N -9.39 -0.63 9.52; Ru 8.96 2.04 -9.86; Ru -8.88 1.95 -10.11; N -7.43 -6.19 9.56"}, "run_times": ["relaxations with the learned potential PET-MAD, which propose the guest's sites, 3 runs (128 to 303 atoms): 47 to 1,002 s each on 16 vCPUs (AMD EPYC, Intel Xeon).", "r²SCAN relaxation, 2 runs (128 atoms): 128 to 371 s each on 8 vCPUs (AMD EPYC, Intel Xeon).", "r²SCAN single point, with a search for lower electronic states, in the DFT code, 2 runs (128 to 303 atoms): 37 to 233 s each on one H200.", "r²SCAN single point, with a search for lower electronic states, in the DFT code (128 atoms): 346 s on 16 vCPUs (Intel Xeon).", "PBEsol stresses of the perfect crystal, for its lattice, in the DFT code (2 atoms): 5 s on 16 vCPUs (AMD EPYC).", "PBEsol single point, with a search for lower electronic states, in the DFT code (128 atoms): 132 s on 16 vCPUs (AMD EPYC).", "PBEsol single point, with a search for lower electronic states, in the DFT code, 3 runs (128 to 303 atoms): 22 to 68 s each on one H200.", "RPBE stresses of the perfect crystal, for its lattice, in the DFT code (2 atoms): 5 s on 16 vCPUs (AMD EPYC).", "RPBE single point, with a search for lower electronic states, in the DFT code (128 atoms): 197 s on 16 vCPUs (AMD EPYC).", "RPBE single point, with a search for lower electronic states, in the DFT code, 3 runs (128 to 303 atoms): 24 to 71 s each on one H100.", "r²SCAN relaxation, 10 runs (303 atoms): 409 to 1,658 s each on 16 vCPUs (AMD EPYC, AMD EPYC 9755, Intel Xeon).", "r²SCAN single point, with a search for lower electronic states, in the DFT code, 8 runs (303 atoms): 958 to 1,607 s each on 32 vCPUs (AMD EPYC, Intel Xeon).", "r²SCAN single point, with a search for lower electronic states, in the DFT code, 3 runs (303 atoms): 79 to 218 s each on one H100.", "PBEsol single point, with a search for lower electronic states, in the DFT code (303 atoms): 981 s on 32 vCPUs (AMD EPYC 9755).", "RPBE single point, with a search for lower electronic states, in the DFT code (303 atoms): 1,190 s on 32 vCPUs (AMD EPYC 9755).", "RPBE single point, with a search for lower electronic states, in the DFT code, 2 runs (303 atoms): 43 to 70 s each on one H200.", "r²SCAN relaxation (303 atoms): 37 s on one H200.", "r²SCAN relaxation, 5 runs (303 atoms): 452 to 1,180 s each on 32 vCPUs (AMD EPYC, AMD EPYC 9755, Intel Xeon).", "r²SCAN relaxation (303 atoms): 33 s on one H100.", "PBEsol single point, with a search for lower electronic states, in the DFT code, 2 runs (303 atoms): 68 to 69 s each on one H100."]}